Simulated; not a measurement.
{"formula": "CsK2IBr4", "space_group": "C2/c", "property": "Bader charges", "method": {"name": "r²SCAN+rVV10, with Bader's analysis of the density", "program": "our DFT code", "known_error": "In our tests on over 100 crystals, our DFT code's and VASP's mean charges of an element differed by 0.01 e in the median, and by about 0.3 e at most, in perchlorates, where our DFT code's match a calculation with all the electrons."}, "notes": ["Sites are numbered by element in the order of the structure's list, and are given only where an element's atoms differ by 0.05 e or more.", "A Bader charge is not an oxidation state: in a salt it's usually smaller, and in an alloy it also counts how the atoms share the space.", "Our own script averages the atoms' charges, and gives any maximum of the density on a bond between two like atoms of a non-metal or metalloid to those atoms.", "The values leave out spin–orbit coupling.", "The remaining notes are on the crystal's structure and ground state.", "The gap of a halide in r²SCAN+rVV10 is typically 25 to 35% too narrow, by our tests."], "values": {"mean_charges_e": {"Cs": 0.85, "K": 0.85, "I": 0.19, "Br": -0.68}, "charges_of_unlike_sites_e": {"Br1": -0.53, "Br2": -0.83}, "mean_basin_volumes_Å3": {"Cs": 41.5, "K": 23.2, "I": 47.0, "Br": 46.2}}, "structure": {"cell": {"a": 12.927, "b": 14.507, "c": 9.153, "beta": 129.82}, "sites": [["Cs", "4a", 0, 0, 0], ["K", "4b", 0, 0.5, 0], ["K", "4c", 0.25, 0.25, 0], ["I", "4d", 0.25, 0.25, 0.5], ["Br", "8f", 0.0603, 0.2618, 0.5451], ["Br", "8f", 0.2299, 0.4633, 0.9831]], "relaxed_in": "r²SCAN+rVV10", "starting_structure": "a calculated one from the Alexandria database"}, "ground_state": {"method": "r²SCAN+rVV10", "program": "our DFT code", "energy_above_hull_meV_per_atom": 109, "magnetic_order": "none"}, "notes_on_the_results": {"notes": ["The basins leave out 3% of the cell, where the density is under 0.001 electrons per bohr³."]}, "run_times": {"this_property": ["Our DFT code, r²SCAN+rVV10 single point with Bader charges (16 atoms, 60 k-points): 12 s on 16 vCPUs (Intel Xeon)."]}}